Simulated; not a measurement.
{"material": "amorphous SiO₂/largely crystalline HfO₂ with an oxide layer of 50% Dy and 50% W", "family": "dipole layers between amorphous silica and largely crystalline hafnia", "design": {"dopant": "Dy", "codopant": "W", "share": 50}, "added_cations_1e14_per_cm2": {"Dy": 3.63, "W": 3.63}, "method": "Learned potentials made this structure. NEP89 quenched the two films, and PET-MAD relaxed them, and then, with every mass set to 25 u, melted the middle of the stack at 5000 K, held it at 3200 K for 4.5 ps, cooled it to 1400 K in 9 ps and then to 100 K, and relaxed it. r²SCAN in our DFT code at 500 eV (PAW, Γ point, dipole correction) then relaxed it for up to 12 steps, towards 0.12 eV/Å. Atoms tagged 0 stayed where the potentials put them, and those tagged 2 moved as one body. The undoped stacks' and crystalline oxides' values were calculated beforehand in our DFT code, with the same PAW files. A threshold shift is the vacuum step of a blank, which is the same stack with a layer of HfO₂, less this stack's. The learned potential is poor for open 4f shells, so it melted Y in place of Dy, and only the DFT relaxation tells the two apart. There Dy is trivalent, with its 4f electrons held in the core, so their levels are left out of the gap.", "check_against_measurements": "This method missed its check: for six elements, differences between mean shifts were 0.32 V off, where 0.25 was allowed and predicting no change gives 0.44. That supports a large change's direction, and not its size. The other quantities are unchecked. Measured with Dy alone, in other stacks: about −0.25 V from a 1 nm cap, of which an unknown share reached the interface (Van Elshocht et al., Journal of Vacuum Science and Technology B 27, 209, 2009). No measured shift was compared for W.", "limits": "There is no silicon channel, gate metal or fixed charge, and the layer was put at the interface by hand. The potentials have no explicit long-range electrostatics. PET-MAD's energies favour large dipoles more than r²SCAN's do, so it probably exaggerates differences between layers. The slab's free faces can set its gap. The melt's height is fixed by an assumed volume for each oxide, which the added thickness mostly repeats.", "note": "This is one small glass. Its step scatters from glass to glass by 0.6 to 1.2 V, depending on the layer, so only the mean of many is a prediction. A state's shares are as our DFT code divides it among the atoms, and another division would give other shares.", "caution": "Some of these results are doubtful; see the notes after them.", "zero_of_the_shifts": "The blank only adds HfO₂ to HfO₂, which should shift nothing, yet its vacuum step lies 0.26 ± 0.05 V from that of the stack with no layer, for an unknown cause. So the zero of these shifts is unsure by about that much, and those from the blank were mostly more negative than the measured ones.", "threshold_shift_of_all_cells_V": {"mean": -0.297, "standard_error": 0.073, "cells": 128, "mean_from_the_stack_with_no_layer": -0.032}, "r2SCAN": {"vacuum_step_hafnia_less_silica_eV": -2.928, "slab_gap_eV": 2.747, "highest_filled_state_shares": {"Si": 0.02, "O": 0.94, "Hf": 0.01, "Dy": 0.02, "W": 0.0}, "lowest_empty_state_shares": {"Si": 0.0, "O": 0.39, "Hf": 0.08, "Dy": 0.0, "W": 0.53}, "threshold_shift_V": 0.526, "largest_force_left_eV_per_angstrom": 0.237, "dopants": {"Dy": {"effective_coordination_number": 4.68, "oxygen_bond_angstrom": 2.242, "share_of_its_oxygens_on_Si": 0.35, "share_of_its_oxygens_on_Hf": 0.47}, "W": {"effective_coordination_number": 4.38, "oxygen_bond_angstrom": 1.827, "share_of_its_oxygens_on_Si": 0.11, "share_of_its_oxygens_on_Hf": 0.63}}, "Si_O_Si_bridges": 44, "oxygens_on_one_Si": 9, "O_O_bonds": 0}, "structure_from_the_learned_potentials": {"cell_angstrom": [10.5, 10.5, 30.0], "elements": "Si O O O O O Si Si Si O O Si O O O O Si O Si O O Si Si O O O Si O O Si O O Si Si O Si O Si O O Si Si Si O O O O O Si O O O O O O O O O Si O O O Si O Si O Si O O O Si O Hf Hf Hf O O O O O O O O O O O O Hf Hf Hf O O Hf Hf Hf O Hf Hf O Hf Hf O O O O O Hf O O O Hf Hf O Hf O O O Hf O Hf O O O O O O O O Hf O O O O O O Hf Hf Hf O Hf O O O O Dy O O Dy Dy O O O W W O O O O O O O Dy O W W O O O O O", "tags": "11100010111010010101100000010100011110001100100101010010101101101001010122221122211221111112112221212121112211112111221221111222221221212221112211111111111111111111111111", "positions_angstrom": [[9.911, 5.454, 11.285], [9.163, 5.221, 9.847], [4.252, 10.264, 9.751], [1.648, 9.165, 5.621], [3.771, 7.743, 5.243], [7.476, 1.032, 5.884], [3.703, 3.008, 12.506], [8.667, 5.42, 8.297], [7.823, 6.556, 13.062], [1.014, 1.536, 12.157], [6.201, 3.885, 10.726], [5.131, 8.196, 6.03], [1.33, 0.975, 14.936], [7.151, 5.95, 8.177], [3.136, 3.356, 7.186], [7.008, 7.961, 12.765], [9.757, 3.975, 6.275], [9.125, 6.62, 12.082], [4.71, 3.02, 7.158], [4.142, 2.286, 11.131], [1.974, 4.215, 9.419], [0.182, 9.459, 6.237], [2.316, 7.725, 5.939], [6.136, 0.165, 7.906], [9.752, 8.157, 5.9], [8.655, 4.036, 7.463], [6.038, 0.501, 6.346], [2.105, 9.718, 11.29], [9.465, 2.635, 5.47], [2.301, 4.868, 10.865], [4.958, 1.707, 6.22], [1.26, 6.576, 5.52], [10.224, 6.617, 6.085], [3.509, 9.18, 10.724], [9.943, 3.906, 16.886], [5.472, 2.539, 10.223], [0.695, 6.523, 14.888], [5.891, 5.716, 7.188], [1.317, 1.88, 8.488], [0.708, 3.971, 6.992], [5.866, 10.373, 9.486], [5.465, 5.118, 11.579], [0.189, 0.71, 8.647], [9.818, 6.382, 7.656], [6.798, 3.575, 15.895], [0.458, 9.828, 7.813], [9.933, 0.17, 5.521], [6.392, 1.205, 10.296], [9.016, 1.282, 6.237], [2.266, 3.827, 12.19], [6.062, 6.858, 6.014], [10.454, 0.278, 10.17], [9.345, 1.273, 7.858], [4.539, 5.926, 8.08], [3.391, 7.806, 9.839], [2.402, 7.455, 7.549], [10.294, 9.865, 12.746], [9.585, 5.311, 5.347], [0.707, 0.041, 11.611], [3.851, 5.257, 10.935], [4.741, 8.423, 7.601], [4.586, 8.795, 11.902], [6.102, 2.066, 15.934], [5.104, 2.772, 8.703], [6.019, 8.122, 11.456], [5.697, 9.625, 5.524], [1.774, 3.389, 8.057], [1.01, 5.83, 11.122], [5.662, 4.224, 6.589], [5.811, 6.619, 10.909], [3.788, 7.325, 8.356], [6.558, 9.072, 10.213], [4.342, 4.565, 24.317], [7.842, 9.818, 24.335], [6.092, 1.901, 23.22], [7.842, 0.786, 22.943], [0.849, 7.41, 19.191], [2.128, 8.251, 16.727], [6.094, 8.523, 24.704], [4.343, 3.312, 22.732], [7.846, 8.567, 22.75], [5.986, 7.497, 21.0], [0.697, 1.686, 19.359], [6.09, 5.712, 24.75], [6.089, 0.466, 24.756], [4.5, 10.207, 18.897], [6.179, 2.196, 21.021], [2.525, 6.057, 19.368], [4.328, 8.868, 20.585], [6.052, 6.243, 19.246], [4.147, 7.614, 18.983], [4.342, 0.785, 22.935], [9.565, 6.2, 19.458], [0.798, 3.41, 20.644], [4.342, 9.819, 24.332], [0.842, 0.786, 22.936], [0.842, 4.566, 24.323], [7.845, 3.635, 20.629], [4.344, 8.564, 22.749], [6.118, 0.989, 19.286], [7.841, 4.565, 24.321], [0.758, 4.771, 19.079], [2.592, 0.469, 24.753], [9.728, 6.54, 17.351], [6.043, 9.995, 20.828], [2.524, 4.691, 20.868], [2.594, 7.155, 23.229], [9.589, 3.273, 24.696], [4.434, 2.276, 19.136], [8.02, 2.275, 19.059], [0.572, 2.971, 13.375], [0.905, 8.708, 20.689], [9.595, 8.525, 24.706], [7.798, 8.859, 20.64], [9.513, 2.167, 21.079], [9.608, 7.505, 21.13], [7.843, 6.04, 22.937], [9.591, 1.904, 23.224], [2.633, 7.442, 21.091], [9.594, 7.156, 23.231], [2.594, 5.714, 24.75], [2.429, 9.967, 20.265], [9.868, 9.991, 20.309], [7.851, 5.003, 18.941], [6.124, 4.734, 20.811], [2.593, 3.273, 24.688], [0.838, 3.313, 22.738], [9.593, 0.468, 24.757], [2.592, 1.902, 23.219], [7.842, 3.313, 22.735], [2.614, 2.186, 20.997], [9.592, 5.713, 24.75], [0.844, 6.038, 22.936], [9.572, 4.724, 20.905], [0.842, 8.564, 22.748], [4.36, 3.657, 20.629], [0.842, 9.82, 24.331], [6.093, 7.156, 23.229], [6.091, 3.271, 24.689], [2.759, 1.164, 19.045], [4.298, 5.073, 19.111], [2.135, 2.851, 17.719], [4.344, 6.038, 22.932], [2.592, 8.526, 24.703], [4.079, 8.91, 17.124], [6.33, 1.146, 17.237], [9.716, 0.691, 17.474], [9.802, 0.139, 14.645], [7.494, 3.369, 13.738], [9.387, 2.274, 14.139], [9.845, 4.126, 12.254], [6.144, 6.585, 17.305], [9.403, 0.992, 19.147], [1.192, 4.095, 16.868], [4.855, 4.08, 12.905], [3.33, 1.926, 13.624], [8.151, 6.051, 14.556], [3.949, 9.968, 14.989], [7.832, 10.311, 19.176], [7.881, 7.482, 19.27], [1.977, 5.74, 17.185], [7.821, 5.419, 16.61], [6.844, 5.298, 12.629], [0.539, 7.428, 16.326], [3.136, 0.981, 15.307], [2.83, 0.401, 17.1], [4.421, 2.202, 15.898], [10.038, 8.813, 15.819], [6.64, 1.513, 14.508], [1.502, 3.729, 15.116]]}, "structure_after_r2SCAN": {"cell_angstrom": [10.5, 10.5, 30.0], "elements": "Si O O O O O Si Si Si O O Si O O O O Si O Si O O Si Si O O O Si O O Si O O Si Si O Si O Si O O Si Si Si O O O O O Si O O O O O O O O O Si O O O Si O Si O Si O O O Si O Hf Hf Hf O O O O O O O O O O O O Hf Hf Hf O O Hf Hf Hf O Hf Hf O Hf Hf O O O O O Hf O O O Hf Hf O Hf O O O Hf O Hf O O O O O O O O Hf O O O O O O Hf Hf Hf O Hf O O O O Dy O O Dy Dy O O O W W O O O O O O O Dy O W W O O O O O", "tags": "11100010111010010101100000010100011110001100100101010010101101101001010122221122211221111112112221212121112211112111221221111222221221212221112211111111111111111111111111", "positions_angstrom": [[10.038, 5.633, 11.174], [9.187, 5.244, 9.839], [4.275, 10.371, 9.769], [1.648, 9.165, 5.621], [3.771, 7.743, 5.243], [7.476, 1.032, 5.884], [3.789, 3.433, 12.424], [8.667, 5.42, 8.297], [7.975, 6.766, 12.846], [1.128, 1.712, 11.937], [6.274, 4.043, 10.599], [5.131, 8.196, 6.03], [1.402, 1.376, 14.758], [7.151, 5.95, 8.177], [3.136, 3.356, 7.186], [7.083, 8.132, 12.69], [9.757, 3.975, 6.275], [9.279, 6.879, 11.899], [4.71, 3.02, 7.158], [4.291, 2.482, 11.234], [1.965, 4.268, 9.372], [0.182, 9.459, 6.237], [2.316, 7.725, 5.939], [6.136, 0.165, 7.906], [9.752, 8.157, 5.9], [8.655, 4.036, 7.463], [6.038, 0.501, 6.346], [2.13, 9.793, 11.302], [9.465, 2.635, 5.47], [2.378, 5.103, 10.677], [4.958, 1.707, 6.22], [1.26, 6.576, 5.52], [10.224, 6.617, 6.085], [3.525, 9.265, 10.707], [9.92, 4.384, 16.754], [5.551, 2.663, 10.211], [0.803, 7.427, 14.735], [5.891, 5.716, 7.188], [1.317, 1.88, 8.488], [0.708, 3.971, 6.992], [5.884, 10.498, 9.485], [5.588, 5.308, 11.421], [0.189, 0.71, 8.647], [9.818, 6.382, 7.656], [6.894, 4.076, 15.789], [0.458, 9.828, 7.813], [9.933, 0.17, 5.521], [6.441, 1.316, 10.29], [9.016, 1.282, 6.237], [2.334, 4.165, 12.05], [6.062, 6.858, 6.014], [10.443, 0.275, 10.168], [9.345, 1.273, 7.858], [4.539, 5.926, 8.08], [3.4, 7.89, 9.826], [2.402, 7.455, 7.549], [10.372, 10.136, 12.814], [9.585, 5.311, 5.347], [0.759, 0.172, 11.582], [3.952, 5.376, 10.692], [4.741, 8.423, 7.601], [4.614, 8.898, 11.891], [6.217, 2.565, 15.755], [5.104, 2.772, 8.703], [6.058, 8.297, 11.413], [5.697, 9.625, 5.524], [1.774, 3.389, 8.057], [1.099, 6.084, 10.893], [5.662, 4.224, 6.589], [5.859, 6.816, 10.824], [3.788, 7.325, 8.356], [6.617, 9.23, 10.204], [4.347, 5.244, 24.065], [7.847, 10.497, 24.083], [6.097, 2.58, 22.968], [7.847, 1.465, 22.691], [0.87, 8.045, 18.874], [2.463, 8.7, 16.632], [6.099, 9.202, 24.452], [4.348, 3.991, 22.48], [7.851, 9.246, 22.498], [6.031, 8.124, 20.771], [0.706, 2.274, 19.175], [6.095, 6.391, 24.498], [6.094, 1.146, 24.504], [4.568, 10.728, 18.63], [6.174, 2.85, 20.783], [2.566, 6.666, 19.116], [4.346, 9.507, 20.348], [6.041, 6.883, 19.048], [4.225, 8.152, 18.839], [4.347, 1.464, 22.683], [9.573, 6.81, 19.179], [0.811, 4.038, 20.401], [4.347, 10.498, 24.08], [0.847, 1.465, 22.684], [0.847, 5.246, 24.07], [7.829, 4.28, 20.38], [4.349, 9.244, 22.496], [6.121, 1.568, 19.059], [7.846, 5.244, 24.068], [0.759, 5.381, 18.873], [2.597, 1.148, 24.501], [9.774, 7.02, 17.1], [6.068, 10.615, 20.616], [2.547, 5.333, 20.615], [2.599, 7.834, 22.977], [9.594, 3.952, 24.443], [4.446, 2.836, 18.904], [8.01, 2.912, 18.828], [0.866, 3.109, 13.248], [0.923, 9.326, 20.418], [9.6, 9.204, 24.454], [7.843, 9.478, 20.391], [9.506, 2.816, 20.83], [9.636, 8.14, 20.861], [7.848, 6.72, 22.685], [9.596, 2.583, 22.972], [2.618, 8.071, 20.84], [9.599, 7.835, 22.978], [2.599, 6.393, 24.498], [2.468, 10.589, 20.07], [9.906, 10.619, 20.066], [7.813, 5.635, 18.689], [6.11, 5.388, 20.572], [2.598, 3.952, 24.436], [0.842, 3.992, 22.486], [9.598, 1.147, 24.505], [2.597, 2.581, 22.966], [7.847, 3.992, 22.483], [2.629, 2.841, 20.762], [9.597, 6.392, 24.498], [0.849, 6.717, 22.684], [9.552, 5.362, 20.646], [0.848, 9.243, 22.496], [4.366, 4.259, 20.365], [0.847, 10.499, 24.079], [6.098, 7.835, 22.976], [6.096, 3.95, 24.437], [2.768, 1.741, 18.816], [4.316, 5.646, 18.825], [2.154, 3.425, 17.562], [4.348, 6.717, 22.679], [2.597, 9.205, 24.45], [4.482, 9.214, 16.87], [6.408, 1.622, 17.049], [9.698, 1.388, 17.253], [9.838, 0.515, 14.644], [7.893, 3.792, 13.682], [9.634, 2.585, 14.074], [10.034, 4.384, 12.243], [6.09, 7.365, 17.061], [9.406, 1.648, 18.926], [1.158, 4.624, 16.687], [4.915, 4.524, 12.807], [3.182, 2.526, 13.603], [8.317, 6.276, 14.353], [4.084, 10.453, 14.861], [7.871, 10.939, 18.973], [7.89, 8.107, 19.008], [1.966, 6.282, 16.987], [7.802, 5.989, 16.412], [7.078, 5.471, 12.389], [0.769, 8.021, 16.323], [3.21, 1.421, 15.22], [2.8, 0.94, 16.949], [4.539, 2.648, 15.69], [10.331, 9.524, 16.182], [6.841, 1.999, 14.383], [1.48, 4.276, 14.968]]}, "notes_on_the_results": {"known_limit": "Where our DFT code holds a lanthanide's 4f shell in the core, it uses pslibrary's PAW files with an added f projector. That projector was set by agreement with VASP, so a repeat in VASP isn't wholly independent. "}, "run_times": ["melt and quench of 2 cells with the learned potential PET-MAD, 64 runs (170 atoms): 2,054 to 5,430 s each on 4 vCPUs (AMD EPYC, Intel Xeon).", "r²SCAN relaxation in our DFT code, 128 runs (170 atoms): 115 to 960 s each on 16 vCPUs (AMD EPYC, Intel Xeon).", "HSE06 single point in our DFT code, 4 runs (170 atoms): 704 to 1,156 s each on 16 vCPUs (AMD EPYC, Intel Xeon)."]}